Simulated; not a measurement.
{"property": "capture of carriers at a defect's level", "host": "silicon", "formula": "Si", "space_group": "Fd-3m", "defect": "Al on a site of Si next to an interstitial C", "symbol": "Al_Si–C_i", "level": "(+1/0)", "method": "Every value is calculated by DFT, and not measured, in our plane-wave PAW DFT code. Each is under its method's name: the screened hybrid HSE06; DD-r²SCAN, which is r²SCAN with a share of 1/ε∞ = 0.089 of unscreened exact exchange; the middle-range hybrid HISS; or plain r²SCAN, whose gap is too narrow. The cell has 216 sites, on r²SCAN's lattice, with a shifted 2×2×2 k-mesh and smooth cutoffs centred on 390 eV (HSE06, DD-r²SCAN, HISS and r²SCAN). Each charge's start came from a search of many sites, shapes and spins in r²SCAN and HSE06, on an earlier build. HSE06 relaxed those starts. To find two states that a downhill path joins, one charge's structure is then given the other charge and relaxed. Each method relaxed both states at those spins, and followed each along the line through the minima, with closed shells kept unpolarised. Lower electronic states were searched for at both minima's structures, and not at the other points. The points take a looser SCF tolerance than the default, which moved a test's energy by under 0.2 meV. Where the carrier leaves its orbital on the defect, the difference of the two curves is extended as a straight line. Levels have Kumagai and Oba's correction (Phys. Rev. B 89, 195205), and count from that method's own band edges. Cross-sections follow Alkauskas, Yan and Van de Walle (Phys. Rev. B 90, 075202), on each method's anharmonic curves. All take HSE06's electron–phonon coupling with the bands within 26 meV of the edge, uncorrected for the cell's charge, and a point charge's Sommerfeld factor at HSE06's harmonic mean mass. That analysis is by our own code. There is no spin–orbit coupling, dispersion term, vibrational entropy or narrowing of the gap by vibrations.", "lab_check": {"result": "This kind missed most of the marks that were set before it was compared with measurements. Only its levels passed. The figures are HSE06's, mostly for Si, Ge and GaN, and no gate oxide or silicon nitride was checked.", "levels": "Passed in HSE06 and DD-r²SCAN, and missed in the other two. 55 of 57 were found, and missed by 0.13 eV on average (10% of the gap), and by up to 0.67. DD-r²SCAN's missed by 0.13, HISS's by 0.18 and r²SCAN's by 0.28. Differences within a host missed by 0.14 eV, which is 90% of their mean size, though those over 0.2 eV had the right sign in 93% of pairs. The only three in oxides (Ga₂O₃ and ZnO) were all about 0.4 eV too shallow (34 to 71% of their depth). HSE06's gaps of GaN and AlN are 8% too narrow, and the other hybrids' 5 to 16% too wide. Oxides' gaps may be further off.", "relaxation_energies": "Missed. 20 were too large by 0.17 eV on average (53% of the measured mean), as an offset and not a factor, and the other hybrids' were larger still. In GaN about 0.07 eV of that comes from how the measured ones are defined. Changes within a host were good to 28%, and those over 0.1 eV had the right sign in 96% of pairs. Ten phonon energies were 37% too low, largely as they leave out the ions beyond the cell.", "light": "Missed. All 16 energies were too low, by 0.45 eV on average (17%; DD-r²SCAN's missed by 12% and HISS's by 11%) and by up to 1.3 in ZnO, though changes over 0.2 eV within a host all had the right sign. Ten widths in GaN were within 11% on average, but their order was unreliable.", "cross_sections": "Missed badly. 30 of 44 got a value. The 16 that release under three times their relaxation energy were off by a median factor of 10, and by up to 10⁵. The other 14 were off by a median factor of about 6,000, and by up to 10¹⁰ or more, nearly all too low, as were all 7 at attractive centres.", "barriers": "Missed. The cross-sections' own had a value for only 11, which missed by 0.02 eV on average, or as much as their size. Of the 16 classical barriers on the curves, 8 were under 0.1 eV, and the rest were 0.12 to 2.3 eV. So a high barrier or a small cross-section here doesn't show that the real capture is slow."}, "known_error": "A random sample, of 69 levels of 25 defects, was repeated in HSE06 in a cell about twice as large, at one k-point. In gaps over 2 eV the levels moved by 0.3% of the gap on average, the relaxation energies by 1.5% of their mean and the barriers by 5% of theirs. In narrower gaps those were 1.3%, 7% and 27%, the last mostly in a few cases. Cross-sections typically moved under twofold, but at worst by over 10⁵ (in Ge). By the later, fuller set of those repeats, about one in nine distances between the minima, and one in seven Huang–Rhys factors, moved by 10% or more. Searching 26 crossings in all coordinates changed their barriers by about 20% of their mean, and lowered 5 by over 0.1 eV. In a small cell, VASP's HSE06 repeated 172 sums of the two relaxation energies to 0.3% of their mean in the wider gaps, and to 0.5% in the narrower. In one more it ended in another electronic state, and was 55% higher. A barrier that rests on an extended curve is rough. Searching 61 defects again, with three times the random moves, found a lower state at 7 of their 183 stable charges (4%).", "definitions": "Q is the mass-weighted distance along the straight line from the higher charge's minimum (x = 0) to the lower's (x = 1). A charge's relaxation energy is its energy at the other's structure above its own minimum. Its phonon energy is from the cell's curvature along Q about that minimum, and its Huang–Rhys factor counts the phonons in its relaxation. A barrier on the curves is the least classical energy at which the two states meet, with the carrier at its band's edge. Tunnelling or a crossing off the line can make a real activation energy far lower, and a repulsive centre's field adds to it. Marcus's is (released − λ)²/4λ, for the mean relaxation energy λ, where the two are within twofold. A capture is inverted if it releases more than the final charge's relaxation energy. Light's energies are vertical ones, between the level and that band's edge. They're given where they lie in the gap and both charges keep the carrier on the defect, and don't show that it glows. A width is at half height, for a Gaussian. It takes one vibration along the line for all those in the cell, and so is narrower than they would give wherever soft and stiff ones both take part. A cross-section is for direct capture by many phonons alone, into one final structure, and is the coefficient over √(3kT/m), with the density-of-states mass. It leaves out capture through excited or hydrogen-like states, other vibrations, Auger capture and light, so a real one can be far larger. The carrier is taken to be in its band, though many oxides trap holes by themselves. A host's atom between the sites, with an empty site beside it, has sometimes just swung aside by about 1 Å, with its bonds whole. A small v is a vacancy.", "notes_with_values_in_HSE06_unless_they_name_another_method": ["Some of these results are doubtful; see the notes after them."], "band_gap_eV": {"HSE06": 1.14, "DD-r²SCAN": 1.15, "HISS": 1.42, "r²SCAN": 0.77}, "level_above_valence_band_eV": {"HSE06": 0.58, "DD-r²SCAN": 0.49, "HISS": 0.78, "r²SCAN": 0.28}, "distance_between_the_minima_u½Å": {"HSE06": 0.78, "DD-r²SCAN": 0.78, "HISS": 0.85, "r²SCAN": 0.73}, "longest_move_of_an_atom_Å": {"HSE06": 0.07, "DD-r²SCAN": 0.05, "HISS": 0.08, "r²SCAN": 0.05}, "states": [{"charge": 1, "net_spin_μB": 0, "structure_in_HSE06": "One Al lies between the sites, with 1 C at 1.93 Å and 6 Si at 2.34 to 2.89 Å. One C lies 0.71 Å from a 4-fold site of Si, with 3 Si at 1.92 to 1.95 Å and 1 Al at 1.93 Å. Those two atoms are 1.93 Å apart.", "relaxation_energy_eV": {"HSE06": 0.05, "DD-r²SCAN": 0.05, "HISS": 0.06, "r²SCAN": 0.04}, "phonon_energy_meV": {"HSE06": 25, "DD-r²SCAN": 25, "HISS": 26, "r²SCAN": 25}, "Huang_Rhys_factor": {"HSE06": 1.9, "DD-r²SCAN": 1.8, "HISS": 2.2, "r²SCAN": 1.6}}, {"charge": 0, "net_spin_μB": 1, "structure_in_HSE06": "One Al lies between the sites, with 1 C at 1.96 Å and 6 Si at 2.34 to 2.84 Å. One C lies 0.69 Å from a 4-fold site of Si, with 3 Si at 1.91 to 1.95 Å and 1 Al at 1.96 Å. Those two atoms are 1.96 Å apart.", "relaxation_energy_eV": {"HSE06": 0.05, "DD-r²SCAN": 0.05, "HISS": 0.06, "r²SCAN": 0.04}, "phonon_energy_meV": {"HSE06": 27, "DD-r²SCAN": 27, "HISS": 28, "r²SCAN": 26}, "Huang_Rhys_factor": {"HSE06": 1.9, "DD-r²SCAN": 1.9, "HISS": 2.3, "r²SCAN": 1.7}}], "electron_capture": {"reaction": "Al_Si–C_i(+1) + e⁻ → Al_Si–C_i(0)", "centre": "attractive", "energy_released_eV": {"HSE06": 0.57, "DD-r²SCAN": 0.66, "HISS": 0.64, "r²SCAN": 0.5}, "barrier_rests_on_an_extended_curve_in": "HSE06, DD-r²SCAN, HISS and r²SCAN", "barrier_on_the_curves_eV": {"HSE06": 1.19, "DD-r²SCAN": 1.64, "HISS": 1.17, "r²SCAN": 1.16}, "Marcus's_barrier_eV": {"HSE06": 1.33, "DD-r²SCAN": 1.92, "HISS": 1.39, "r²SCAN": 1.24}, "emitted_light_eV": {"HSE06": 0.51, "DD-r²SCAN": 0.61, "HISS": 0.58, "r²SCAN": 0.45}, "its_width_at_0_K_eV": {"HSE06": 0.09, "DD-r²SCAN": 0.09, "HISS": 0.1, "r²SCAN": 0.08}, "absorbed_light_that_frees_the_carrier_eV": {"HSE06": 0.61, "DD-r²SCAN": 0.7, "HISS": 0.7, "r²SCAN": 0.54}, "doubts_on_the_cross_section": "In HSE06 the capture releases over three times its relaxation energy, where one vibration gives far too little, and other routes usually take over. An attractive centre often captures much faster through its hydrogen-like states.", "direct_multiphonon_cross_section_at_300_K_cm²": {"HSE06": 8.4e-23, "DD-r²SCAN": "under 1e-24", "HISS": 3.9e-23, "r²SCAN": 3.1e-22}, "in_HSE06": {"coupling_eV_per_u½Å": 0.022, "coupling_taken_at": "Al_Si–C_i(0)", "Sommerfeld_factor_at_300_K": 7.4, "coefficient_at_300_K_cm³_per_s": 1.7e-15, "cross_section_cm²": {"150 K": 1.1e-24, "450 K": 2.3e-21}, "its_activation_energy_near_300_K_eV": 0.2}}, "hole_capture": {"reaction": "Al_Si–C_i(0) + h⁺ → Al_Si–C_i(+1)", "centre": "neutral", "energy_released_eV": {"HSE06": 0.58, "DD-r²SCAN": 0.49, "HISS": 0.78, "r²SCAN": 0.28}, "barrier_on_the_curves_eV": {"HSE06": "over 2.5", "DD-r²SCAN": "not found, as too few points count", "HISS": "over 2.5", "r²SCAN": 0.59}, "Marcus's_barrier_eV": {"HSE06": 1.38, "DD-r²SCAN": 1.02, "HISS": 2.11, "r²SCAN": 0.33}, "emitted_light_eV": {"HSE06": 0.53, "DD-r²SCAN": 0.44, "HISS": 0.72, "r²SCAN": 0.24}, "its_width_at_0_K_eV": {"HSE06": 0.08, "DD-r²SCAN": 0.08, "HISS": 0.09, "r²SCAN": 0.07}, "absorbed_light_that_frees_the_carrier_eV": {"HSE06": 0.63, "DD-r²SCAN": 0.54, "HISS": 0.84, "r²SCAN": 0.32}, "doubts_on_the_cross_section": "In HSE06 the capture releases over three times its relaxation energy, where one vibration gives far too little, and other routes usually take over.", "direct_multiphonon_cross_section_at_300_K_cm²": {"HSE06": "under 1e-24", "HISS": "under 1e-24", "r²SCAN": 5.4e-19}, "in_HSE06": {"coupling_eV_per_u½Å": 0.0078, "coupling_taken_at": "Al_Si–C_i(+1)", "Sommerfeld_factor_at_300_K": 1.0}}, "agreement_between_methods": {"the_level_lies": {"in the gap's upper half": "HSE06 and HISS", "in the gap's lower half": "DD-r²SCAN and r²SCAN"}, "the_lower_barrier_on_the_curves_is": {"the electron's": "HSE06 and HISS", "the hole's": "r²SCAN"}, "the_electron's_capture_is": {"inverted": "HSE06, DD-r²SCAN, HISS and r²SCAN"}, "the_hole's_capture_is": {"inverted": "HSE06, DD-r²SCAN, HISS and r²SCAN"}, "range_of_λ_among_the_hybrids_as_percent_of_its_mean": 24}, "atoms_in_HSE06": {"orbital_that_takes_the_carrier": "By Löwdin's projections at x = 0.5 and one k-point, which can make like atoms differ, it has 27% on Al1 (mostly p), 7% on Si10 (mostly p), 7% on Si4 (mostly p) and 6% on Si11 (mostly p), and 10% on the half of the atoms that is furthest from the defect.", "bonds_and_near_distances_that_change_most_Å_from_+1_to_0": ["Si5–Al1 2.868 → 2.781", "Si7–Si3 2.511 → 2.467", "Si6–Si2 2.511 → 2.468", "Al1–C1 1.929 → 1.957", "Si6–Si8 2.411 → 2.394", "Si7–Si9 2.411 → 2.394"], "columns": "atom | place at x = 0, in Å from the defect's middle | move to x = 1, in Å | moments at x = 0 and 1, in μB", "nearest_atoms": ["C1 | 0.68 0.68 -0.01 | -0.02 -0.02 -0.01 | 0.00 0.01", "Al1 | -0.68 -0.68 0.01 | -0.04 -0.04 -0.04 | 0.00 0.19", "Si1 | 1.55 1.55 1.47 | -0.02 -0.02 -0.02 | 0.00 0.01", "Si2 | 1.71 -0.70 -0.93 | -0.01 -0.01 -0.01 | 0.00 0.03", "Si3 | -0.70 1.71 -0.93 | -0.01 -0.01 -0.01 | 0.00 0.03", "Si4 | -1.47 -1.47 2.06 | 0.03 0.03 0.02 | 0.00 0.06", "Si5 | -2.68 -2.68 0.49 | 0.03 0.03 0.01 | 0.00 0.02", "Si6 | 0.25 -2.30 -2.20 | 0.01 0.01 0.02 | 0.00 0.06", "Si7 | -2.30 0.25 -2.20 | 0.01 0.01 0.02 | 0.00 0.06", "Si8 | -1.14 -3.80 -0.92 | 0.01 0.01 0.00 | 0.00 0.03", "Si9 | -3.80 -1.14 -0.92 | 0.01 0.01 0.00 | 0.00 0.03", "Si10 | 1.63 -3.75 -3.60 | -0.01 0.01 -0.01 | 0.00 0.05", "Si11 | -3.75 1.63 -3.60 | 0.01 -0.01 -0.01 | 0.00 0.05"]}, "curves_in_HSE06": {"columns": "x | Q in u½Å | the cell's energy in eV above its own minimum, of Al_Si–C_i(+1) | of Al_Si–C_i(0). Brackets mark a point that the curve leaves out, as one charge's electrons are changing their state there or before it, and a dash one that wasn't obtained.", "points": ["-7.31 | -5.73 | 2.606 | –", "-5.41 | -4.24 | 1.406 | (1.971)", "-3.56 | -2.79 | 0.603 | 1.032", "-1.72 | -1.34 | 0.139 | 0.375", "0.00 | 0.00 | 0.000 | 0.052", "0.25 | 0.20 | 0.003 | 0.029", "0.50 | 0.39 | 0.012 | 0.013", "0.75 | 0.59 | 0.027 | 0.003", "1.00 | 0.78 | 0.048 | 0.000", "2.63 | 2.06 | 0.336 | 0.145", "4.30 | 3.37 | 0.921 | 0.614", "5.92 | 4.64 | 1.805 | 1.417", "7.55 | 5.91 | 3.055 | 2.620"]}, "host_crystal": {"primitive_cell_Å": ["0.0000 2.7221 -2.7221", "-2.7221 -2.7221 0.0000", "0.0000 2.7221 2.7221"], "supercell_matrix": [[-3, -6, -3], [-3, 0, 3], [-3, 0, -3]], "nearest_image_Å": 16.3, "means_over_directions_in_HSE06": {"optical_permittivity": 11.22, "static_permittivity": 11.2}, "masses_of_one_band_and_valley_in_HSE06": {"electron": {"density_of_states": 0.32, "harmonic_mean": 0.26}, "hole": {"density_of_states": 0.57, "harmonic_mean": 0.22}}}, "notes_on_the_results": {"notes_with_values_in_HSE06_unless_they_name_another_method": ["In Al_Si–C_i(+1), Al has left its site.", "The search for starts, in HSE06 or r²SCAN, met a state a little under its own lowest Al_Si–C_i(+1), at this charge or another, in which the host had rearranged further or another defect had formed. That state wasn't taken as a start.", "This Al_Si–C_i(0) lies 0.23 eV above the lowest that was found at that charge, and so is metastable. The level between the two charges' lowest states is at 0.35 eV from the valence band's edge.", "In Al_Si–C_i(0), Al has left its site.", "In Al_Si–C_i(0) an atom has taken another's site."]}, "run_times": ["HSE06 relaxation and search for lower electronic states in our DFT code, 4 runs (217 atoms): 31 to 49 s each on one H100.", "HSE06 in our DFT code: both charges' relaxations, the points of both curves, and the searches for lower electronic states (217 atoms): 435 s on one H100.", "HSE06 relaxation of the perfect supercell, and band edges in the primitive cell, in our DFT code (216 atoms): 16 s on one H200.", "HSE06 electron–phonon couplings with the band edges in our DFT code (217 atoms): 337 s on one H100.", "DD-r²SCAN in our DFT code: both charges' relaxations, the points of both curves, and the searches for lower electronic states (217 atoms): 543 s on one H100.", "DD-r²SCAN relaxation of the perfect supercell, and band edges in the primitive cell, in our DFT code (216 atoms): 20 s on one H200.", "HISS in our DFT code: both charges' relaxations, the points of both curves, and the searches for lower electronic states (217 atoms): 400 s on one H100.", "HISS relaxation of the perfect supercell, and band edges in the primitive cell, in our DFT code (216 atoms): 29 s on one H200.", "r²SCAN in our DFT code: both charges' relaxations, the points of both curves, and the searches for lower electronic states (217 atoms): 1,480 s on 32 vCPUs (AMD EPYC).", "r²SCAN relaxation of the perfect supercell, and band edges in the primitive cell, in our DFT code (216 atoms): 44 s on 32 vCPUs (AMD EPYC)."]}